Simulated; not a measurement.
{"formula": "Li3VO4·6H2O", "space_group": "R3", "property": "phonon spectrum", "method": {"name": "harmonic phonons by finite displacements in r²SCAN", "program": "The DFT code for the forces and phonopy 4.13 for the dynamical matrices, with our own scripts for the force constants, their interpolation and the sums", "known_error": "In our tests of r²SCAN on insulators without moments, the highest optical frequency at Γ, without any longitudinal shift, was typically 1.3% from the measured one (91 crystals) and the entropy at 298 K 1.2% (62), with nine in ten within about 6 and 4%, but one soft polar mode was 30% too low. Those tests had phonopy's usual interpolation, and not this one, which hasn't been tested against measurement. It's least sure for the softest sound waves, which it can make too stiff or too soft, and so for the displacements, above all in layers, chains or molecules."}, "notes": ["The force constants are from frozen waves at 4 distinct wavevectors, on a superlattice that is at least 12 Å across.", "The LO–TO splitting is from Born charges and ε∞ found by perturbation theory with r²SCAN.", "The optical frequencies at Γ are without the shift of the longitudinal modes.", "The sums over the modes are given whether or not the crystal survives to each temperature, and leave out anharmonicity and thermal expansion.", "An instability between the calculated wavevectors could be missed, as could a weak one to a uniform strain.", "The Debye temperature is that of a Debye spectrum with the same mean frequency, and can lie far from the usual one, which rests on the sound waves.", "Wavevectors q are in the reciprocal axes of the conventional cell. After ≡ comes the shortest equivalent one.", "The remaining notes are on the crystal's structure and ground state.", "In a chromate or an alkali metal's vanadate, the gap in r²SCAN can be too wide, as four were by 15 to 23% in our tests."], "structure": {"cell": {"a": 9.581, "c": 8.663}, "sites": [["Li", "9b", 0.0385, 0.8146, 0], ["V", "3a", 0, 0, 0.564], ["O", "3a", 0, 0, 0.3662], ["O", "9b", 0.0102, 0.7609, 0.2242], ["O", "9b", 0.1646, 0.4624, 0.6022], ["O", "9b", 0.1822, 0.0344, 0.6323], ["H", "9b", 0.0017, 0.8491, 0.2767], ["H", "9b", 0.0854, 0.3462, 0.618], ["H", "9b", 0.1191, 0.781, 0.2553], ["H", "9b", 0.1726, 0.4724, 0.4873]], "relaxed_in": "r²SCAN", "starting_structure": "a calculated one from the Materials Project"}, "values": {"has_imaginary_modes": false, "highest_frequency_cm-1": 3289, "optical_frequencies_at_gamma_cm-1": [104, 104, 117, 144, 144, 154, 156, 192, 192, 212, 212, 230, 241, 241, 261, 270, 270, 285, 287, 287, 289, 359, 359, 368, 368, 368, 411, 421, 425, 425, 454, 454, 480, 480, 484, 723, 723, 725, 758, 758, 774, 798, 798, 806, 848, 899, 901, 901, 930, 932, 932, 989, 989, 1005, 1012, 1012, 1029, 1663, 1681, 1681, 1682, 1704, 1704, 3000, 3000, 3010, 3041, 3048, 3048, 3092, 3092, 3127, 3143, 3143, 3258], "highest_longitudinal_frequency_at_gamma_cm-1": 3259, "frequencies_at_zone_boundary_cm-1": {"q = (1/2, 0, 1/2)": [56, 67, 82, 85, 100, 118, 128, 140, 154, 161, 177, 191, 207, 212, 233, 236, 249, 253, 269, 271, 281, 283, 295, 300, 354, 364, 368, 370, 380, 415, 419, 425, 435, 455, 467, 473, 478, 497, 718, 737, 746, 753, 760, 778, 794, 806, 844, 855, 889, 903, 907, 931, 945, 950, 971, 977, 1008, 1016, 1019, 1041, 1664, 1674, 1684, 1689, 1700, 1712, 3000, 3004, 3026, 3037, 3045, 3083, 3088, 3108, 3133, 3148, 3206, 3272], "q = (0, 1/2, 1) ≡ (1/2, 1/2, 0)": [64, 78, 86, 102, 111, 115, 126, 133, 147, 166, 175, 191, 202, 212, 215, 228, 250, 262, 267, 275, 278, 281, 293, 297, 361, 363, 367, 368, 385, 402, 418, 429, 448, 460, 468, 470, 475, 484, 730, 738, 750, 764, 764, 773, 783, 822, 844, 849, 883, 905, 919, 925, 952, 956, 968, 981, 984, 1020, 1022, 1034, 1662, 1670, 1683, 1692, 1702, 1716, 3001, 3008, 3017, 3025, 3054, 3080, 3096, 3115, 3140, 3162, 3180, 3282], "q = (0, 0, 3/2) ≡ (0, 1, 1/2)": [77, 82, 82, 106, 106, 120, 134, 134, 159, 159, 167, 197, 210, 212, 212, 225, 225, 247, 247, 281, 283, 283, 291, 304, 360, 360, 374, 379, 379, 408, 408, 422, 458, 466, 466, 472, 475, 475, 740, 749, 749, 773, 774, 774, 799, 816, 816, 840, 884, 915, 915, 941, 941, 957, 973, 973, 987, 1022, 1022, 1026, 1670, 1670, 1673, 1695, 1695, 1725, 3004, 3004, 3017, 3032, 3032, 3112, 3113, 3113, 3147, 3153, 3153, 3289]}, "dispersion_cm-1": {"(ζ, 0, 0)": {"ζ = 0": [0, 0, 0, 104, 106, 117, 144, 153, 154, 156, 192, 194, 212, 214, 230, 241, 250, 261, 270, 275, 285, 287, 289, 298, 359, 360, 368, 368, 375, 411, 421, 425, 433, 454, 471, 480, 481, 484, 723, 725, 725, 758, 762, 774, 798, 806, 848, 866, 899, 901, 907, 930, 932, 933, 989, 993, 1005, 1012, 1029, 1032, 1663, 1681, 1682, 1683, 1704, 1708, 3000, 3010, 3012, 3041, 3048, 3078, 3092, 3107, 3127, 3143, 3240, 3258], "ζ = 3/4*": [68, 77, 87, 95, 105, 115, 126, 140, 157, 162, 181, 191, 193, 209, 221, 238, 245, 252, 261, 272, 282, 287, 289, 299, 357, 363, 369, 374, 384, 402, 418, 424, 452, 459, 466, 473, 476, 484, 729, 740, 751, 761, 762, 774, 796, 813, 843, 846, 886, 904, 918, 929, 948, 959, 966, 978, 988, 1020, 1024, 1033, 1662, 1670, 1681, 1693, 1703, 1716, 3000, 3007, 3019, 3027, 3049, 3084, 3097, 3123, 3141, 3150, 3182, 3279], "ζ = 3/2": [64, 78, 86, 102, 111, 115, 126, 133, 147, 166, 175, 191, 202, 212, 215, 228, 250, 262, 267, 275, 278, 281, 293, 297, 361, 363, 367, 368, 385, 402, 418, 429, 448, 460, 468, 470, 475, 484, 730, 738, 750, 764, 764, 773, 783, 822, 844, 849, 883, 905, 919, 925, 952, 956, 968, 981, 984, 1020, 1022, 1034, 1662, 1670, 1683, 1692, 1702, 1716, 3001, 3008, 3017, 3025, 3054, 3080, 3096, 3115, 3140, 3162, 3180, 3282]}, "(ζ, ζ, 0)": {"ζ = 0": [0, 0, 0, 104, 106, 117, 144, 153, 154, 156, 192, 194, 212, 214, 230, 241, 250, 261, 270, 275, 285, 287, 289, 298, 359, 360, 368, 368, 375, 411, 421, 425, 433, 454, 471, 480, 481, 484, 723, 725, 725, 758, 762, 774, 798, 806, 848, 866, 899, 901, 907, 930, 932, 933, 989, 993, 1005, 1012, 1029, 1032, 1663, 1681, 1682, 1683, 1704, 1708, 3000, 3010, 3012, 3041, 3048, 3078, 3092, 3107, 3127, 3143, 3240, 3258], "ζ = 1/3*": [54, 64, 92, 100, 106, 116, 135, 142, 148, 156, 182, 186, 201, 206, 222, 241, 248, 260, 267, 275, 280, 286, 291, 298, 359, 361, 366, 368, 383, 405, 418, 429, 447, 462, 465, 473, 475, 485, 728, 736, 745, 758, 763, 777, 786, 817, 846, 853, 886, 904, 913, 927, 948, 949, 973, 984, 990, 1019, 1023, 1035, 1662, 1672, 1683, 1690, 1703, 1714, 3001, 3009, 3015, 3028, 3054, 3080, 3094, 3114, 3134, 3151, 3199, 3279], "ζ = 1/2": [64, 78, 86, 102, 111, 115, 126, 133, 147, 166, 175, 191, 202, 212, 215, 228, 250, 262, 267, 275, 278, 281, 293, 297, 361, 363, 367, 368, 385, 402, 418, 429, 448, 460, 468, 470, 475, 484, 730, 738, 750, 764, 764, 773, 783, 822, 844, 849, 883, 905, 919, 925, 952, 956, 968, 981, 984, 1020, 1022, 1034, 1662, 1670, 1683, 1692, 1702, 1716, 3001, 3008, 3017, 3025, 3054, 3080, 3096, 3115, 3140, 3162, 3180, 3282]}, "(0, 0, ζ)": {"ζ = 0": [0, 0, 0, 104, 104, 118, 144, 144, 156, 167, 192, 192, 212, 212, 230, 241, 241, 270, 270, 271, 287, 287, 289, 294, 359, 359, 368, 368, 372, 417, 425, 425, 433, 454, 454, 480, 480, 501, 723, 723, 730, 758, 758, 794, 798, 798, 836, 860, 901, 901, 902, 932, 932, 940, 989, 989, 1005, 1012, 1012, 1052, 1668, 1681, 1681, 1683, 1704, 1704, 3000, 3000, 3030, 3048, 3048, 3074, 3092, 3092, 3143, 3143, 3213, 3259], "ζ = 3/4*": [65, 65, 73, 95, 100, 112, 132, 139, 155, 165, 180, 195, 204, 205, 229, 238, 248, 259, 263, 265, 281, 284, 288, 300, 358, 361, 369, 378, 382, 405, 418, 427, 449, 453, 462, 477, 481, 487, 723, 736, 750, 757, 761, 772, 798, 822, 837, 844, 891, 901, 915, 934, 950, 952, 966, 973, 992, 1017, 1028, 1037, 1665, 1668, 1682, 1696, 1707, 1707, 2998, 3004, 3026, 3034, 3051, 3081, 3082, 3125, 3146, 3155, 3179, 3271], "ζ = 3/2": [77, 82, 82, 106, 106, 120, 134, 134, 159, 159, 167, 197, 210, 212, 212, 225, 225, 247, 247, 281, 283, 283, 291, 304, 360, 360, 374, 379, 379, 408, 408, 422, 458, 466, 466, 472, 475, 475, 740, 749, 749, 773, 774, 774, 799, 816, 816, 840, 884, 915, 915, 941, 941, 957, 973, 973, 987, 1022, 1022, 1026, 1670, 1670, 1673, 1695, 1695, 1725, 3004, 3004, 3017, 3032, 3032, 3112, 3113, 3113, 3147, 3153, 3153, 3289]}}, "density_of_states": {"bin_width_cm-1": 200, "percent_of_modes": [16, 21, 12, 9, 15, 4, 0, 0, 8, 0, 0, 0, 0, 0, 0, 13, 2]}, "mean_frequency_cm-1": 988, "mean_frequency_by_element_cm-1": {"Li": 393, "V": 411, "O": 405, "H": 1672}, "debye_temperature_of_the_mean_frequency_K": 1896, "widest_gap_cm-1": 1273, "branch_groups": [{"branches": 24, "range_cm-1": [0, 304], "kinetic_energy_percent": {"O": 79}}, {"branches": 5, "range_cm-1": [354, 386], "kinetic_energy_percent": {"O": 78, "Li": 14}}, {"branches": 9, "range_cm-1": [402, 501], "kinetic_energy_percent": {"Li": 67, "O": 29}}, {"branches": 10, "range_cm-1": [718, 866], "kinetic_energy_percent": {"H": 59, "O": 29, "V": 11}}, {"branches": 12, "range_cm-1": [883, 1052], "kinetic_energy_percent": {"H": 94}}, {"branches": 6, "range_cm-1": [1662, 1725], "kinetic_energy_percent": {"H": 94}}, {"branches": 5, "range_cm-1": [2998, 3054], "kinetic_energy_percent": {"H": 92}}, {"branches": 6, "range_cm-1": [3073, 3240], "kinetic_energy_percent": {"H": 95}}, {"branches": 1, "range_cm-1": [3258, 3289], "kinetic_energy_percent": {"H": 94}}], "zero_point_energy_meV_per_atom": 183.8, "vibrational_free_energy_meV_per_atom": {"50 K": 184, "100 K": 183, "200 K": 177, "298 K": 167, "600 K": 112, "1000 K": -2}, "vibrational_entropy_J_per_K_mol_atoms": {"50 K": 0.8, "100 K": 3.0, "200 K": 7.8, "298 K": 12.1, "600 K": 22.4, "1000 K": 32.0}, "isochoric_heat_capacity_J_per_K_mol_atoms": {"50 K": 1.8, "100 K": 4.8, "200 K": 9.2, "298 K": 12.3, "600 K": 17.2, "1000 K": 20.2}, "isochoric_specific_heat_at_298_K_J_per_g_K": 1.31, "mean_on_site_force_constant_N_per_m": {"Li": 72, "V": 823, "O": 394, "H": 228}, "rms_displacement_along_one_axis_at_298_K_Å": {"Li": 0.142, "V": 0.106, "O": 0.136, "H": 0.17}, "rms_displacement_along_one_axis_at_0_K_Å": {"Li": 0.089, "V": 0.045, "O": 0.071, "H": 0.13}, "rms_displacement_by_axis_at_298_K_Å": {"Li": {"c": 0.14, "perpendicular to c": 0.143}, "V": {"c": 0.108, "perpendicular to c": 0.104}, "O": {"c": 0.137, "perpendicular to c": 0.135}, "H": {"c": 0.171, "perpendicular to c": 0.17}}}, "ground_state": {"method": "r²SCAN", "program": "dft", "energy_above_hull_meV_per_atom": 5, "magnetic_order": "none"}, "notes_on_the_results": {"notes": ["For the interpolation, each force constant, apart from the dipoles' part, which is summed by Ewald's method, is shared among its pair's periodic images, with weights that fall as the seventh power of their distance, and the shares are then adjusted to meet Born and Huang's conditions of rotational invariance and zero stress. That leaves the modes at the superlattice's own wavevectors as they were calculated.", "The zone's boundary is listed only where a wave doubles the cell. The softest mode there has 66% of its kinetic energy on O and 26% on V.", "The dispersion's lines are in the reciprocal axes of the conventional cell, and run from Γ up to the wave that doubles the primitive cell. A point with * is interpolated, which is least sure for the lowest branches, and can make a real mode imaginary, or an imaginary one real. At ζ = 0 the longitudinal modes have their shift for that direction."]}, "run_times": {"this_property": ["r²SCAN single point (26 atoms, 4×4×4 k-mesh): 15 s on 4 vCPUs (AMD EPYC).", "r²SCAN single point, 237 runs: from 4 s (26 atoms, 4×4×4 k-mesh) to 20 s (52 atoms, 32 k-points) on 16 vCPUs, summing to 43 min.", "r²SCAN DFPT permittivity and Born charges with their ground state (26 atoms, 54 k-points, further k-points of its own for the field's response): 13 s on 16 vCPUs (AMD EPYC).", "phonopy, phonon spectrum and thermal properties from given force constants (26 atoms): 8 s on 4 vCPUs (AMD EPYC).", "phonopy, phonon spectrum and thermal properties from given force constants (26 atoms): 59 s on 1 vCPU (Intel Xeon).", "phonopy, phonon density of states from given force constants (26 atoms): 18 s on 1 vCPU (Intel Xeon).", "phonopy, phonon dispersion from given force constants (26 atoms): 1 s on 1 vCPU (Intel Xeon).", "Together these used 12 vCPU-hours."]}}